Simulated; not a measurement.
{"formula": "NaSi", "space_group": "C2/c", "property": "spin–orbit splittings at the band edges", "method": {"name": "r²SCAN with spin–orbit coupling", "program": "dft", "known_error": "In our tests on 11 semiconductors with no atom heavier than tellurium, r²SCAN's split-off energies were typically 5% under the measured ones (in Carrier and Wei, arXiv:cond-mat/0403409), while its gaps are usually too narrow, and its spin splittings have had only one test against measurement (Sakano et al., arXiv:1205.3005)."}, "notes": ["The bands, and so the gap, were made self-consistent with spin–orbit coupling, with no atom moved.", "The crystal has an inversion, which with time reversal keeps every level twofold, so no band's spins are split.", "Coordinates of k are in the reciprocal axes of the conventional cell.", "The remaining notes are on the crystal's structure and ground state.", "The gap in r²SCAN is typically 20 to 30% too narrow, by our tests."], "caution": "The crystal's structure or ground state is in some doubt; see the notes after the results.", "structure": {"cell": {"a": 12.094, "b": 6.429, "c": 11.061, "beta": 118.25}, "sites": [["Na", "8f", 0.1455, 0.1643, 0.1439], ["Na", "8f", 0.1348, 0.4093, 0.4563], ["Si", "8f", 0.0644, 0.3027, 0.6912], ["Si", "8f", 0.0951, 0.0444, 0.8583]], "relaxed_in": "r²SCAN", "starting_structure": "a calculated one from the Materials Project"}, "values": {"r²SCAN_gap_without_the_coupling_eV": 1.49, "r²SCAN_gap_with_the_coupling_eV": 1.49, "valence_top_at": "near k = (0.21, 0.49, −0.21)", "conduction_bottom_at": "near k = (0, 0.11, 0)", "valence_spin_splitting_meV": 0, "valence_spin_splitting_coefficient_α_eV_Å": 0, "conduction_spin_splitting_meV": 0, "conduction_spin_splitting_coefficient_α_eV_Å": 0}, "ground_state": {"method": "r²SCAN", "program": "dft", "energy_above_hull_meV_per_atom": 0, "magnetic_order": "none"}, "notes_on_the_results": {"notes": ["Without the coupling, neither edge is a threefold level that lies clear of the other bands, so no split-off energy is given.", "The remaining notes are on the crystal's structure and ground state.", "The crystal's relaxation moved far from the starting structure."]}, "run_times": {"this_property": ["r²SCAN+SOC single point with band energies (16 atoms, 24 k-points, with a search for the band edges over many further k-points): 25 s on 16 vCPUs (AMD EPYC)."]}}